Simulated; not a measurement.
{"formula": "GaTeCl", "space_group": "Pnnm", "property": "orbital make-up of the electronic states", "method": {"name": "r²SCAN+rVV10, with Löwdin's projections of the states", "program": "our DFT code", "known_error": "In our tests on 61 crystals, our DFT code and VASP agreed within 0.05 eV on a centre and 1 point on a share nine times in ten, but another choice of orbitals often changes a share by 10 to 60% of itself, and typically moves a centre by 0.1 eV, or by 0.3 for an early metal's d and 0.7 for a metal's p."}, "notes": ["Our DFT code projects the states on free atoms' orbitals, made orthogonal by Löwdin's method, and our own script averages over energy, so counts and shares are approximate.", "A shell's centre is the mean energy of the middle 80% of its filled states, over all its element's atoms, and its marks are the means around their 10% and 90% points. Its count includes its share of the bonds, so a formally empty shell has one too.", "Energies are from the valence-band top, and states are counted down to −17 eV. A shell may have gaps between its marks, so its centre is a mean and needn't be a level. Weight in a distant band can pull a mark far out, and the centre too.", "The shares of the highest filled and the lowest empty state are means over any states that are degenerate with them. Those within 0.3 eV can differ, since a flatter band nearby can outweigh that state.", "The rest of the states lies in shells that aren't named, such as most elements' outer s, or in no orbital, as between the atoms.", "These states are calculated without spin–orbit coupling, which would split Te 5p.", "The remaining notes are on the crystal's structure and ground state.", "The gap in r²SCAN+rVV10 is typically 20 to 30% too narrow, by our tests.", "With spin–orbit coupling a gap in r²SCAN+rVV10 is usually too narrow, so it needn't be nearer the real one than the gap without."], "caution": "The crystal's structure or ground state is in some doubt; see the notes after the results.", "values": {"filled_shells": {"Ga 4s": {"electrons_per_atom": 1.1, "centre_eV": -6.56, "lower_mark_eV": -12.6, "upper_mark_eV": -3.5}, "Ga 4p": {"electrons_per_atom": 1.8, "centre_eV": null, "lower_mark_eV": null, "upper_mark_eV": -1.1}, "Te 5s": {"electrons_per_atom": 1.7, "centre_eV": -10.37, "lower_mark_eV": -11.4, "upper_mark_eV": -4.9}, "Te 5p": {"electrons_per_atom": 4.1, "centre_eV": -1.99, "lower_mark_eV": -5.1, "upper_mark_eV": -0.5}, "Cl 3p": {"electrons_per_atom": 5.4, "centre_eV": -2.42, "lower_mark_eV": -4.6, "upper_mark_eV": -1.0}}, "shares_within_0.3_eV_of_the_valence_band_top_percent": {"Te 5p": 69, "Cl 3p": 22, "Ga 4p": 7, "Te 5s": 1, "the rest": 1}, "shares_within_0.3_eV_of_the_conduction_band_bottom_percent": {"Te 5p": 35, "Ga 4s": 34, "Ga 4p": 14, "Cl 3p": 5, "Te 5s": 4, "the rest": 8}, "shares_of_the_highest_filled_state_percent": {"Te 5p": 76, "Cl 3p": 14, "Ga 4p": 8, "the rest": 2}, "shares_of_the_lowest_empty_state_percent": {"Ga 4s": 33, "Te 5p": 31, "Ga 4p": 18, "Cl 3p": 6, "Te 5s": 4, "the rest": 8}}, "structure": {"cell": {"a": 5.847, "b": 14.401, "c": 4.086}, "sites": [["Ga", "4g", 0.0168, 0.1875, 0], ["Te", "4g", 0.2417, 0.3455, 0], ["Cl", "4g", 0.2622, 0.0727, 0]], "relaxed_in": "r²SCAN+rVV10", "starting_structure": "a measured one from the Crystallography Open Database"}, "ground_state": {"method": "r²SCAN+rVV10", "program": "our DFT code", "energy_above_hull_meV_per_atom": 0, "magnetic_order": "none"}, "notes_on_the_results": {"notes": ["Part of Ga 4p lies far down, among the s bands, which pull its lower mark down to −12.7 eV, and can pull its centre too, which comes out at −4.72 eV, so neither is given as a value.", "The remaining notes are on the crystal's structure and ground state.", "Learned potentials relaxed some other structures of this formula and put them higher, and DFT didn't calculate them, so one may still be lower."]}, "run_times": {"this_property": ["Our DFT code, r²SCAN+rVV10 single point with density of states (12 atoms, 90 k-points, 560-point k-mesh for the density of states): 31 s on 16 vCPUs (AMD EPYC)."]}}